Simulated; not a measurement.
{"series": "The size of a vacancy of Ta in metals", "what_changes": "the host", "about": "These values are gathered from the members' own records, and the series may have further members that aren't given here. A pair of members is compared in the methods that have both. The methods disagree on it if two put it in opposite orders, each by more than any stated margin, and it's otherwise too close to tell if one is within that margin. Signs are counted likewise. A percentage is null where the mean size is within the margin. Agreement between methods doesn't show that they're right.", "quantities": [{"quantity": "the relaxation volume, in Å³", "methods_and_checks": ["Plane-wave PAW DFT, from supercells' stresses, with each method on its own lattice. On about 4×4×4 k-points the main method (PBEsol, or RPBE in Fe, Co and Ni) missed 63 measured volumes of solutes and vacancies in elemental metals by just over 25% of their mean size on average, with every clear sign right, which narrowly fails a mark that was set beforehand. It was worst in iron and for both vacancies that were checked, whose contractions came out about twice the measured ones. No compound was checked. The series' departures from straight lines depend on the k-mesh, and are unsure."], "members": [{"member": "WC-type TaN", "PBEsol": -3.8, "r²SCAN": -3.6, "RPBE": -3.6}, {"member": "rock-salt TaC", "PBEsol": -2.8, "r²SCAN": -2.5, "RPBE": -2.7}], "agreement": {"margin": 0.7, "all methods": {"on_each_member's_sign": {"agree": 2, "disagree": 0}, "on_each_pair's_order": {"agree": 1, "disagree": 0}}, "r²SCAN against PBEsol": {"on_each_member's_sign": {"agree": 2, "disagree": 0}, "on_each_pair's_order": {"agree": 1, "disagree": 0}, "mean_difference": 0.25, "mean_absolute_difference_as_percent_of_the_mean_size": 7.6, "mean_absolute_difference_in_changes_between_members_as_percent_of_their_mean_size": 10.0}, "RPBE against PBEsol": {"on_each_member's_sign": {"agree": 2, "disagree": 0}, "on_each_pair's_order": {"agree": 1, "disagree": 0}, "mean_difference": 0.15, "mean_absolute_difference_as_percent_of_the_mean_size": 4.5, "mean_absolute_difference_in_changes_between_members_as_percent_of_their_mean_size": 10.0}}}]}